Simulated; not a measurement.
{"what": "the O 1s and Si 2p XPS lines at a defect", "defect": "interstitial O", "place": "0.1 Å into the Si from interface 1, squeezed Si(001) under SiO₂", "stack": "SiO₂ on squeezed Si(001)", "model": "The clean cell has 208 atoms and is 10.7 × 10.7 Å in the plane. It repeats 18 Å of Si and 12 Å of amorphous SiO₂, with no vacuum. In the plane the Si is squeezed by 1.5% from r²SCAN's lattice constant (a = 5.444 Å), and the oxide with it. The film is one small, fully bonded network of about 2.2 g/cm³, which stands in for the glass. The channel's atoms with one, two and three bonds to O number 2, 5 and 2 at interface 1, and 2, 5 and 0 at interface 2. The cell has the bonds of a model of SiO₂ on Si(001). That is one of 48 networks that were annealed by switching bonds under a model of springs, with six H atoms on chosen sorts of site. The learned potential PET-MAD relaxed the lowest, and r²SCAN chose among eight for a low energy, a clean gap, a small field in the channel and a usual density. The cell was aged until 47 anneals and pushes with PET-MAD proposed nothing that r²SCAN put 0.01 eV lower. r²SCAN then relaxed its atoms and its period. A real interface has many local structures, and this is only one. The disorder of so small a cell leaves a built-in field of about 0.5 V/nm in the film, in HSE06, which shifts its levels with depth.", "method": "XPS binding energies by ΔSCF in VASP 6.6.1, with plane waves to 420 eV and PAW potentials, in the screened hybrid HSE06, the meta-GGA r²SCAN and the GGA PBEsol, each self-consistent. A binding energy is the total energy with one core electron taken from one atom, less the ground state's, with the atoms held. The valence electrons relax about the hole. The hole is spherical and has no spin, and the other core electrons are frozen, so there are no multiplets, spin–orbit splittings, satellites or widths. The structures were relaxed beforehand in our DFT code's HSE06. The runs have the one k-point (¼, ¼, ¼). The electron leaves the cell, and the hole's periodic images are removed by this study's own solution of Komsa and Pasquarello's model, with the layers' calculated optical permittivities. That leaves a lone hole at its nearest interface, with the thick layer on each side going on for ever, and with any layer of under 8.5 Å between them as it is. No layer has free carriers. The defect has the lowest form that a search found near its site, from starts that were built by rule or proposed by learned potentials. It's named as it was built, and its bonds show what it became. Only a few of the added and near atoms have a hole. Most near ones were picked for a bond to an added atom or for the largest change of their potential in our DFT code, so they aren't typical. Each charge has the spin that a search for lower electronic states found in our DFT code, and keeps it with the hole. Of the charges that stayed at the defect, those given are up to three that HSE06 has lowest as the Fermi level crosses the gap of Si, with the one at its top, and the neutral one of a bare O vacancy. None under −4 was tried, and those over +4 only for some impurities and added protons. The defect's own images are removed by that model too, with static permittivities, and its cell is lined up with the clean stack at the far atoms. The PAW files are H, O and Si_GW. VASP's warning from BRMIX comes once, as a charged cell's run starts from neutral atoms' densities, and is harmless there. Where mixing didn't settle, a run went on by direct minimisation, and any error from FEXCP is that first try's.", "known_errors": "Against measurements, this study's HSE06 values (r²SCAN's at metals) were off on average by 0.32 eV (28.4%) in 55 shifts of atoms at interfaces or defects (with the right sign in 50 of the 51 of 0.3 eV or more), 0.33 eV (12.1%) in 16 shifts between layers (with the right sign in 16 of the 16 of 0.3 eV or more) and 0.42 eV (42% of a typical shift of 1 eV) in 38 lines counted from another element's or from a metal's Fermi level. Our marks are 25% with nine right signs in ten for each of the first two groups, and 0.5 eV for the third. By those, the first misses. Without GeO₂'s values, whose miss led us to change Ge's PAW file, the first group was 0.29 eV (26.6%) off, and the first misses. 49 more measured values have no calculated one. A measured peak's assignment to a bonding is itself often inferred, and some were measured on another shell, as Ga's and Ge's 3d. Of the shifts in the first two groups, O's 12 were 0.50 eV (32.1%) off; Si's 36 were 0.20 eV (10.8%) off. As a test of the frozen core, HSE06's shifts between gas molecules were set against all-electron ΔSCF in PySCF: O 1s was, on average over 15 shifts, 0.02 eV (1%) off; Si 2p was, on average over 5 shifts, 0.26 eV (12%) too large. In r²SCAN, a cell of twice the area moved six shifts in three clean stacks by up to 0.04 eV (4% of a shift of 1 eV), and a 4 × 4 mesh of k-points by up to 0.01. A shift between two layers includes this model's interface dipole. Its error can only be judged from the band offsets, which have the functional's own error too. Over this study's defects the size checks average 0.02, 0.03 and 0.07 eV at charges 0, ±1 and ±2 (about 9, 3 and 6% of the initial-state changes), though far-reaching forms have none. At ±3 and ±4, where few have one, the correction for the defect's images averages 0.4 eV (25%). No higher charge has one, so those are the least sure. ", "conventions": "A shift is positive where the binding energy is higher, and counts from a layer's mean line in the clean stack: O 1s from that of the amorphous SiO₂ and Si 2p from that of the Si. A mean line is that of the layer's regular inner atoms, with their mean initial state and the mean screening of up to three of them. A shift's initial-state part is that of the core's Kohn–Sham level in the ground state, and its final-state part is the rest, which comes from how the hole is screened. Each binding energy is calculated as a difference from the same line in a gas, and put on an absolute scale by the measured O 1s at 539.9 eV in H₂O (as given in Huang, J. Chem. Theory Comput., 20, 7990, 2024) and Si 2p at 107.3 eV in SiH₄ (as given in Ozaki, arXiv:1607.05544, 2016). A shift uses no measured value. The valence edge of Si is its bulk's, at the layer's middle in the clean stack, in each functional's own bands, and a crystal's includes spin–orbit coupling. Its distance from this cell's last filled level is our DFT code's, with r²SCAN's for PBEsol. A measurement from the Fermi level is higher by that level's height over the edge. An IAO charge is an atom's charge in our DFT code's intrinsic atomic orbitals, in HSE06, without the hole. Atoms keep their numbers in the clean stack. A depth counts from the plane that divides two layers, which an interface's own atoms can lie on either side of. Both interfaces are squeezed Si(001) under SiO₂. Added atoms follow the last. A change is an atom's binding energy with the defect, less its own in the clean stack. Places in Å count from the defect's centre, with z across the layers. A size check is what a cell of twice the area, relaxed again, would add to a line's initial-state part, going by the potential at that atom in our DFT code's HSE06. The values don't include it.", "mean_lines_of_the_clean_stack": [{"line": "Si 2p", "layer": "Si", "inner_atoms": 72, "of_which_a_hole_counts_in_the_mean": 1, "shift_eV": "the zero", "Si 2p binding energy from the valence edge of Si, eV": {"HSE06": 99.18, "r²SCAN": 99.31, "PBEsol": 99.63}, "standard_deviation_of_their_initial_state_shifts_in_PBEsol_eV": 0.08, "slope_of_the_layer's_initial_state_shifts_along_z_in_PBEsol_eV_per_nm": -0.03, "part of the line that is screening by the other layers, in the continuum model, eV": 0.02}, {"line": "Si 2p", "layer": "amorphous SiO₂", "inner_atoms": 17, "of_which_a_hole_counts_in_the_mean": 3, "shift_eV": {"HSE06": 4.2, "r²SCAN": 4.31, "PBEsol": 3.92}, "Si 2p binding energy from the valence edge of Si, eV": {"HSE06": 103.37, "r²SCAN": 103.62, "PBEsol": 103.55}, "standard_deviation_of_their_initial_state_shifts_in_PBEsol_eV": 0.21, "slope_of_the_layer's_initial_state_shifts_along_z_in_PBEsol_eV_per_nm": 0.63, "part of the line that is screening by the other layers, in the continuum model, eV": -0.21}, {"line": "O 1s", "layer": "amorphous SiO₂", "inner_atoms": 28, "of_which_a_hole_counts_in_the_mean": 3, "shift_eV": "the zero", "O 1s binding energy from the valence edge of Si, eV": {"HSE06": 532.43, "r²SCAN": 532.74, "PBEsol": 532.91}, "standard_deviation_of_their_initial_state_shifts_in_PBEsol_eV": 0.15, "slope_of_the_layer's_initial_state_shifts_along_z_in_PBEsol_eV_per_nm": 0.63, "part of the line that is screening by the other layers, in the continuum model, eV": -0.21}], "the_same_atoms_in_the_clean_stack": [{"atom": "Si102", "place": "1.0 Å into the Si from interface 1", "bonds_angstrom": {"H109": 1.469, "Si91": 2.312, "Si97": 2.321, "Si94": 2.327}, "iao_charge": -0.01, "Si 2p shift, eV": {"HSE06": -0.06, "r²SCAN": -0.03, "PBEsol": -0.08}, "parts_of_PBEsol's_shift_eV": {"initial_state": -0.42, "final_state": 0.34}}, {"atom": "Si97", "place": "0.5 Å into the Si from interface 1", "bonds_angstrom": {"O197": 1.615, "O107": 1.619, "O108": 1.626, "Si102": 2.321}, "iao_charge": 1.45, "Si 2p shift, eV": {"HSE06": 2.22, "r²SCAN": 2.3, "PBEsol": 2.03}, "parts_of_PBEsol's_shift_eV": {"initial_state": 0.9, "final_state": 1.13}}, {"atom": "O107", "place": "1.7 Å into the Si from interface 1", "bonds_angstrom": {"Si97": 1.619, "Si89": 1.637}, "bond_angles_degrees": [130], "iao_charge": -0.92, "O 1s shift, eV": {"HSE06": -1.63, "r²SCAN": -1.63, "PBEsol": -1.6}, "parts_of_PBEsol's_shift_eV": {"initial_state": -0.18, "final_state": -1.42}}], "with_the_defect": [{"charge": "0", "net_spin_moment_mu_B": 0, "Fermi levels at which our DFT code's HSE06 has it lowest of the charges that stayed at the defect, in eV over the valence edge of Si where that layer comes nearest, in a gap of 0.95 eV": [0.0, 0.95], "place": "0.1 Å into the Si from interface 1", "new_bonds_angstrom": {"Si97–O209": 1.62, "Si102–O209": 1.65}, "broken_bonds_angstrom": {"Si97–Si102": 2.96}, "atoms_with_a_hole": [{"atom": "O209", "which": "added", "place": "0.1 Å into the Si from interface 1", "bonds_angstrom": {"Si97": 1.616, "Si102": 1.645}, "bond_angles_degrees": [131], "iao_charge": -0.9, "O 1s shift, eV": {"HSE06": -1.05, "r²SCAN": -1.05, "PBEsol": -1.07}, "parts_of_PBEsol's_shift_eV": {"initial_state": 0.01, "final_state": -1.08}, "size_check_eV": 0.0}, {"atom": "Si102", "which": "bonded to the added O", "place": "1.2 Å into the Si from interface 1", "bonds_angstrom": {"H109": 1.473, "O209": 1.645, "Si91": 2.278, "Si94": 2.308}, "iao_charge": 0.71, "Si 2p shift, eV": {"HSE06": 0.84, "r²SCAN": 0.88, "PBEsol": 0.72}, "parts_of_PBEsol's_shift_eV": {"initial_state": 0.2, "final_state": 0.52}, "change_eV": {"HSE06": 0.9, "r²SCAN": 0.91, "PBEsol": 0.8}, "parts_of_PBEsol's_change_eV": {"initial_state": 0.62, "final_state": 0.18}, "size_check_eV": -0.01}, {"atom": "Si97", "which": "bonded to the added O", "place": "0.3 Å into the Si from interface 1", "bonds_angstrom": {"O197": 1.604, "O107": 1.605, "O209": 1.616, "O108": 1.617}, "iao_charge": 1.8, "Si 2p shift, eV": {"HSE06": 3.16, "r²SCAN": 3.27, "PBEsol": 2.89}, "parts_of_PBEsol's_shift_eV": {"initial_state": 1.25, "final_state": 1.64}, "change_eV": {"HSE06": 0.94, "r²SCAN": 0.97, "PBEsol": 0.87}, "parts_of_PBEsol's_change_eV": {"initial_state": 0.35, "final_state": 0.52}, "size_check_eV": -0.01}, {"atom": "O107", "which": "2.7 Å from the defect's centre", "place": "1.7 Å into the Si from interface 1", "bonds_angstrom": {"Si97": 1.605, "Si89": 1.638}, "bond_angles_degrees": [142], "iao_charge": -0.93, "O 1s shift, eV": {"HSE06": -1.32, "r²SCAN": -1.33, "PBEsol": -1.32}, "parts_of_PBEsol's_shift_eV": {"initial_state": -0.05, "final_state": -1.27}, "change_eV": {"HSE06": 0.3, "r²SCAN": 0.3, "PBEsol": 0.28}, "parts_of_PBEsol's_change_eV": {"initial_state": 0.13, "final_state": 0.15}, "size_check_eV": -0.01}], "near_atoms_angstrom": {"O209": [0.0, 0.0, 0.0], "Si97": [1.03, -1.23, -0.18], "Si102": [-0.93, 0.79, -1.11], "O197": [0.69, -2.25, 1.01], "H109": [-1.91, 1.71, -0.51], "O107": [0.87, -1.99, -1.59], "O108": [2.56, -0.76, -0.38], "Si91": [0.45, 2.18, -2.28], "O177": [0.78, -0.7, 3.08], "Si94": [-2.32, -0.62, -2.29], "Si138": [0.25, -2.11, 2.56], "O191": [-1.04, 3.06, 1.35], "O152": [-3.03, 1.08, 1.41], "Si90": [3.19, -0.36, -1.89], "O173": [-1.35, -2.21, 2.85], "O208": [3.15, 2.28, -0.31], "Si99": [1.96, 3.26, -0.85]}, "PBEsol's initial-state changes of the near atoms' lines, with no hole, eV": {"Si97 2p": 0.35, "Si102 2p": 0.62, "O197 1s": -0.01, "O107 1s": 0.13, "O108 1s": 0.08, "Si91 2p": -0.22, "O177 1s": 0.0, "Si94 2p": -0.17, "Si138 2p": -0.06, "O191 1s": -0.06, "O152 1s": -0.07, "Si90 2p": 0.12, "O173 1s": 0.0, "O208 1s": 0.03, "Si99 2p": 0.04}}], "agreement_of_the_functionals_on_the_changes": {"margin": 0.1, "all methods": {"on_each_atom's_sign": {"agree": 3, "disagree": 0}, "on_each_pair's_order": {"agree": 2, "disagree": 0, "too_close_to_tell": 1}}, "r²SCAN against HSE06": {"on_each_atom's_sign": {"agree": 3, "disagree": 0}, "on_each_pair's_order": {"agree": 2, "disagree": 0, "too_close_to_tell": 1}, "mean_difference": 0.0133, "mean_absolute_difference_as_percent_of_the_mean_size": 1.9, "mean_absolute_difference_in_changes_between_atoms_as_percent_of_their_mean_size": 4.7}, "PBEsol against HSE06": {"on_each_atom's_sign": {"agree": 3, "disagree": 0}, "on_each_pair's_order": {"agree": 2, "disagree": 0, "too_close_to_tell": 1}, "mean_difference": -0.0633, "mean_absolute_difference_as_percent_of_the_mean_size": 8.9, "mean_absolute_difference_in_changes_between_atoms_as_percent_of_their_mean_size": 12.5}}, "median minutes for one hole on 32 CPUs, with each functional starting from the last one's orbitals": {"PBEsol": 2.0, "r²SCAN": 2.9, "HSE06": 10.8}, "run_times": ["single points of the ground state in VASP, in PBEsol, then r²SCAN, then HSE06, 2 runs (208 to 209 atoms): 1,296 to 1,450 s each on 32 vCPUs (AMD EPYC).", "single points with a core hole in VASP, in PBEsol, then r²SCAN, then HSE06, 14 runs (208 to 209 atoms): 728 to 1,155 s each on 32 vCPUs (AMD EPYC, Intel Xeon)."]}